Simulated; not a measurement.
{"formula": "MgMoO4", "space_group": "P2/c", "property": "point defect", "of": {"defect": "interstitial O"}, "method": {"name": "HSE06 supercell at one k-point, with the atoms held where r²SCAN left them after a search in PBEsol, and corrected for its size", "program": "VASP 6.6.1, with our DFT code for the band gap and the permittivities, and pydefect 0.10.1 for the correction", "known_error": "This sort of defect wasn't checked systematically, but donors' levels deeper than 0.1 eV were 0.3 eV from measured ones on average, and anion vacancies' 0.5 eV."}, "notes": ["Charges from +2 to −2 were calculated, in a supercell of 96 atoms whose images lie 11.0 Å apart. There, at one mean-value k-point, away from Γ, VASP relaxed 16 defect structures with PBEsol, and then, with r²SCAN, the best at each charge that the defect held. A relaxation stops, often at its first step in the second functional, once it is predicted to gain under 4 meV more in the first or 8 meV in the second, and that gain is counted. One that runs out of steps may have up to 50 meV left. The size correction (after Kumagai and Oba) uses a static permittivity of 11.3 to 19.8 by axis.", "VASP then ran HSE06 on six of the defect's structures and on the perfect cell, with the atoms held. Those are the states that were stable in r²SCAN or might become so, and the hybrid hasn't tested any other charge. The valence-band top is the perfect cell's highest level, moved by r²SCAN's step from its k-point to the true top, and the gap of 3.9 eV is HSE06's by our DFT code.", "Each charge's spin was chosen at a k-point that splits degenerate levels, and in PBEsol unless another came close there, so a higher one may be the true one. Only its likeliest places were calculated, so a lower one may have been missed. Only the nearest neighbours are listed, so longer bonds may be left out.", "In such a compound of Mo, HSE06's gap may be too wide as well as too narrow, and the levels' depths err with it.", "The remaining notes are on the crystal's structure and ground state.", "The gap in r²SCAN is typically 20 to 30% too narrow, by our tests."], "caution": "Some of these results are doubtful; see the notes after them.", "structure": {"cell": {"a": 4.691, "b": 5.701, "c": 4.884, "beta": 89.98}, "sites": [["Mg", "2e", 0, 0.177, 0.25], ["Mo", "2f", 0.5, 0.6895, 0.25], ["O", "4g", 0.2438, 0.1217, 0.5975], ["O", "4g", 0.2836, 0.3931, 0.0591]], "relaxed_in": "r²SCAN", "starting_structure": "a calculated one from the Materials Cloud three-dimensional crystals database, as copied in the data set Massive Atomic Diversity"}, "values": {"host_band_gap_eV": 3.95, "stable_charges": [2, 1, 0, -2], "transition_levels": [{"charges": "+2/+1", "above_valence_band_eV": 1.15, "below_conduction_band_eV": 2.8}, {"charges": "+1/0", "above_valence_band_eV": 1.55, "below_conduction_band_eV": 2.4}, {"charges": "0/-2", "above_valence_band_eV": 3.34, "below_conduction_band_eV": 0.61}]}, "ground_state": {"method": "r²SCAN", "program": "our DFT code", "energy_above_hull_meV_per_atom": 6, "magnetic_order": "none"}, "notes_on_the_results": {"notes": ["As the Fermi level rises through the gap, the defect's charge goes from +2 to +1, then 0, then −2. (+2/+1) lies 1.15 eV above the valence-band top and 2.80 eV below the conduction-band bottom. (+1/0) lies 1.55 eV above the valence-band top and 2.40 eV below the conduction-band bottom. (0/−2) lies 3.34 eV above the valence-band top and 0.61 eV below the conduction-band bottom. It takes more than one electron at once (negative U), and there the charge −1 lies 0.52 eV higher.", "Counting from the valence-band top, the study from r²SCAN's energies, in the same gap, has (+2/+1) at 1.12 eV; (+1/0) at 1.56 eV; (0/−2) at 3.25 eV.", "At a charge of −2, it has 2 Mo at 1.99 to 2.14 Å, 2 Mg at 2.13 to 2.19 Å and 4 O at 2.16 to 2.40 Å, and one O atom has moved 0.9 Å away from it. At a charge of 0, it has 1 O at 1.46 Å, and one O atom has moved 0.8 Å away from it. At a charge of +1, with one unpaired electron and 86% of the atoms' spin on two O, it has 1 O at 1.33 Å. At a charge of +2, it has 2 O at 1.42 to 1.51 Å.", "At a charge of +2, HSE06 leaves a force of 1.6 eV/Å, net of any in the perfect cell, on an atom, so that state might gain up to some tenths of an eV by relaxing.", "The remaining notes are on the crystal's structure and ground state.", "The crystal lies 6 meV per atom above another structure of this formula, a measured one (COD 2300504) in space group C2/m."]}, "run_times": {"this_property": ["Our DFT code, r²SCAN single point (12 atoms, 72 k-points): 7 s on 4 vCPUs (AMD EPYC).", "Our DFT code, HSE06 single point with band energies (12 atoms, 72 k-points, bands at 5 k-points): 58 s on 16 vCPUs (AMD EPYC).", "Our DFT code, r²SCAN single point with band energies (12 atoms, 160 k-points, bands at 4 k-points): 10 s on 4 vCPUs (AMD EPYC).", "Our DFT code, r²SCAN DFPT Γ-point phonons, permittivity and Born charges with their ground state (12 atoms, 108 k-points, further k-points of its own for the field's response): 21 s on 16 vCPUs (Intel Xeon).", "pydefect, finite-size charge corrections, 27 runs: 2 to 5 s each on 4 vCPUs, summing to 80 s.", "Its runs, timed or not, include those on the perfect crystal, and the semilocal search for the defect's structures."]}}